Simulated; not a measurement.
{"formula": "CaAgCu2F8", "space_group": "I-4", "property": "effective masses", "method": {"name": "r²SCAN without spin–orbit coupling or phonons, as the bare bands' conductivity masses, averaged over each edge's carriers at 300 K", "program": "The DFT code and BoltzTraP2 26.3.1"}, "notes": ["A carrier's mass is the harmonic mean over directions.", "The distance to the next band is the least at one k-point, among the states within 0.1 eV of the edge.", "A density-of-states mass is that of one band with both spins which would hold as many carriers.", "Spin–orbit coupling splits a degenerate valence top, and can make the holes' density-of-states mass lighter.", "The moments are held in their order, which a real crystal may have lost at 300 K. Another order, even of nearly the same energy, can halve or double a heavy mass.", "Values are capped at 50 mₑ. A heavier mass is only rough, and the interpolation's noise can make it far too light.", "Coordinates of k are in the reciprocal axes of the conventional cell.", "The remaining notes are on the crystal's structure and ground state.", "r²SCAN can choose the wrong magnetic order, or give one to a crystal that really has none."], "caution": "Some of these results are doubtful; see the notes after them.", "structure": {"cell": {"a": 5.407, "c": 10.424}, "sites": [["Ag", "2a", 0, 0, 0], ["Ca", "2c", 0, 0.5, 0.25], ["Cu", "2b", 0, 0, 0.5], ["Cu", "2d", 0, 0.5, 0.75], ["F", "8g", 0.1559, 0.2993, 0.4567], ["F", "8g", 0.1561, 0.7957, 0.7958]], "relaxed_in": "r²SCAN", "starting_structure": "a calculated one from the Alexandria database"}, "values": {"electron_mass_mₑ": 4.0, "electron_masses_by_direction_mₑ": {"in the ab plane": 2.6, "along c": "over 50"}, "electron_density_of_states_mass_mₑ": 4.6, "effective_density_of_conduction_states_at_300_K_per_cm3": 2.5e+20, "conduction_bottom_at": "zone-boundary point k = (0.5, 0.5, 0)", "distance_to_the_next_conduction_band_of_its_spin_eV": 2.14, "distance_to_the_conduction_bottom_of_the_other_spin_eV": 1.26, "hole_mass_mₑ": 44, "hole_masses_by_direction_mₑ": {"in the ab plane": 31, "along c": "over 50"}, "hole_density_of_states_mass_mₑ": 29, "effective_density_of_valence_states_at_300_K_per_cm3": 4e+21, "valence_top_at": "zone-boundary point k = (0, 0, 1)", "distance_to_the_next_valence_band_of_its_spin_eV": 0.0, "distance_to_the_valence_top_of_the_other_spin_eV": 0.1}, "ground_state": {"method": "r²SCAN", "program": "dft", "energy_above_hull_meV_per_atom": 106, "magnetic_order": "ferrimagnetic"}, "notes_on_the_results": {"notes": ["Electrons, whose edge lies at the zone-boundary point k = (0.5, 0.5, 0): 2.64 mₑ in the ab plane and 1300 along c, with a harmonic mean of 3.96. Their density-of-states mass, that of one band with both spins which would hold as many carriers as all their valleys do, is 4.59 mₑ. At the edge's own wavevector, the next band of its spin lies 2.26 eV higher. Among the states within 0.1 eV of the edge, that vertical distance falls to about 2.14 eV. The other spin's edge lies about 1.26 eV higher.", "Holes, whose edge lies at the zone-boundary point k = (0, 0, 1): 30.8 mₑ in the ab plane and 330 along c, with a harmonic mean of 44.1. Their density-of-states mass, that of one band with both spins which would hold as many carriers as all their valleys do, is 29.5 mₑ. Two bands of one spin meet at the edge, to within 5 meV. The other spin's edge lies about 0.10 eV lower.", "HSE06 puts the valence top at zone-boundary point k = (0.5, 0.5, 0), so the holes' masses may differ from these.", "The gap of these bands, 0.17 eV, is well under HSE06's, 2.16, but HSE06 can overstate the gaps of such compounds, so either may be the nearer.", "The real crystal may be a metal, without these band edges.", "The remaining notes are on the crystal's structure and ground state.", "Without a U, the gap in r²SCAN of a compound with moments on an open d shell can be several times too narrow."], "on_the_method": {"known_error": "We have no test on magnets or on bands as narrow as its electrons' and holes', whose masses depend strongly on the functional, and whose real carriers often hop as small polarons."}}, "run_times": {"this_property": ["r²SCAN single point with band energies, 4 runs (12 atoms, 256 k-points, spin-polarised): from 24 s (bands at 67 k-points) to 53 s (bands at 320 k-points) on 16 vCPUs (AMD EPYC), summing to 2.6 min.", "r²SCAN single point with band energies (12 atoms, 256 k-points, bands at 1 k-point, spin-polarised): 21 s on 4 vCPUs (AMD EPYC).", "BoltzTraP2, band interpolation and Boltzmann transport (12 atoms, 7 bands, 262 irreducible k-points): 6 s on 4 vCPUs (AMD EPYC).", "Together these used 43 vCPU-minutes."]}}